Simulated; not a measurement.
{"formula": "Ca2GaSbO6", "space_group": "P2_1/c", "property": "effective masses", "method": {"name": "r²SCAN without spin–orbit coupling or phonons, as the bare bands' conductivity masses, averaged over each edge's carriers at 300 K", "program": "The DFT code and BoltzTraP2 26.3.1", "known_error": "In our tests against HSE06 with spin–orbit coupling, r²SCAN's mean masses were 8% off for the electrons of 12 semiconductors and 13% off for the holes of nine, which were mostly too light."}, "notes": ["A carrier's mass is the harmonic mean over directions.", "The distance to the next band is the least at one k-point, among the states within 0.1 eV of the edge.", "Coordinates of k are in the reciprocal axes of the conventional cell.", "The remaining notes are on the crystal's structure and ground state.", "The gap in r²SCAN is typically 20 to 30% too narrow, by our tests."], "structure": {"cell": {"a": 5.403, "b": 5.51, "c": 9.382, "beta": 124.98}, "sites": [["Ca", "4e", 0.2378, 0.0476, 0.7492], ["Ga", "2a", 0, 0, 0], ["Sb", "2d", 0.5, 0, 0.5], ["O", "4e", 0.1601, 0.2058, 0.4551], ["O", "4e", 0.2505, 0.7072, 0.454], ["O", "4e", 0.3372, 0.0256, 0.25]], "relaxed_in": "r²SCAN", "starting_structure": "a calculated one from the Alexandria database"}, "values": {"electron_mass_mₑ": 0.47, "electron_masses_by_direction_mₑ": {"along b": 0.41, "normal to the ab plane": 0.48, "along a": 0.52}, "electron_density_of_states_mass_mₑ": 0.46, "effective_density_of_conduction_states_at_300_K_per_cm3": 7.9e+18, "conduction_bottom_at": "Γ", "distance_to_the_next_conduction_band_eV": 2.3, "hole_mass_mₑ": 2.9, "hole_masses_by_direction_mₑ": {"at 2° from a": 2.4, "at 2° from the normal to the ab plane": 3.1, "along b": 3.2}, "hole_density_of_states_mass_mₑ": 4.6, "effective_density_of_valence_states_at_300_K_per_cm3": 2.5e+20, "valence_top_at": "zone-boundary point k = (0.5, 0.5, −0.5)", "distance_to_the_next_valence_band_eV": 0.0}, "ground_state": {"method": "r²SCAN", "program": "dft", "energy_above_hull_meV_per_atom": 0, "magnetic_order": "none"}, "notes_on_the_results": {"notes": ["Two bands meet at the valence top."]}, "run_times": {"this_property": ["r²SCAN single point with band energies, 6 runs (20 atoms, 36 k-points): from 10 s (bands at 46 k-points) to 20 s (bands at 320 k-points) on 16 vCPUs (AMD EPYC), summing to 90 s.", "BoltzTraP2, band interpolation and Boltzmann transport (20 atoms, 10 bands, 626 irreducible k-points): 30 s on 4 vCPUs (Intel Xeon).", "Together these used 26 vCPU-minutes."]}}